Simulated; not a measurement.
{"series": "Exchange of Me in SiH3Me with a co-reactant, in the gas", "what_changes": "the co-reactant", "about": "These values are gathered from the members' own records, and the series may have further members that aren't given here. A pair of members is compared in the methods that have both. The methods disagree on it if two put it in opposite orders, each by more than any stated margin, and it's otherwise too close to tell if one is within that margin. Signs are counted likewise. A percentage is null where the mean size is within the margin. Agreement between methods doesn't show that they're right.", "quantities": [{"quantity": "the reaction's enthalpy at 298 K, in kJ/mol", "methods_and_checks": ["Single points, in Gaussian bases, on PBE0-D3(BJ) structures, with shared vibrational and spin–orbit terms. CCSD(T) is in a triple-zeta basis, with MP2's correction to quadruple zeta. A member may never have been made. The check that follows covers only the members that are marked as within it. On 30 measured exchange enthalpies (nearly all the mean, per ligand, of replacing all of a centre's halides, methyls or hydrides with HF or water), ωB97M-V is off by a mean of 5 kJ/mol (11%), and passes the marks that were set beforehand."], "members": [{"member": "HF, which leaves F on the centre and gives H–Me", "note": "It's within the check.", "ωB97M-V": -126.8, "PBE0-D3(BJ)": -117.2, "r²SCAN-D4": -129.5, "ωB97M(2)": -127.7, "CCSD(T)": -129.3}, {"member": "NH3, which leaves NH2 on the centre and gives H–Me", "note": "It's within the check.", "ωB97M-V": -46.8, "PBE0-D3(BJ)": -42.6, "r²SCAN-D4": -46.8, "ωB97M(2)": -47.4, "CCSD(T)": -48.1}, {"member": "H2O, which leaves OH on the centre and gives H–Me", "note": "It's within the check.", "ωB97M-V": -84.9, "PBE0-D3(BJ)": -77.9, "r²SCAN-D4": -87.0, "ωB97M(2)": -86.0, "CCSD(T)": -87.2}], "agreement": {"margin": 4.0, "all methods": {"on_each_member's_sign": {"agree": 3, "disagree": 0}, "on_each_pair's_order": {"agree": 3, "disagree": 0}}, "PBE0-D3(BJ) against ωB97M-V": {"on_each_member's_sign": {"agree": 3, "disagree": 0}, "on_each_pair's_order": {"agree": 3, "disagree": 0}, "mean_difference": 6.93, "mean_absolute_difference_as_percent_of_the_mean_size": 8.0, "mean_absolute_difference_in_changes_between_members_as_percent_of_their_mean_size": 6.7}, "r²SCAN-D4 against ωB97M-V": {"on_each_member's_sign": {"agree": 3, "disagree": 0}, "on_each_pair's_order": {"agree": 3, "disagree": 0}, "mean_difference": -1.6, "mean_absolute_difference_as_percent_of_the_mean_size": 1.9, "mean_absolute_difference_in_changes_between_members_as_percent_of_their_mean_size": 3.4}, "ωB97M(2) against ωB97M-V": {"on_each_member's_sign": {"agree": 3, "disagree": 0}, "on_each_pair's_order": {"agree": 3, "disagree": 0}, "mean_difference": -0.867, "mean_absolute_difference_as_percent_of_the_mean_size": 1.0, "mean_absolute_difference_in_changes_between_members_as_percent_of_their_mean_size": 0.6}, "CCSD(T) against ωB97M-V": {"on_each_member's_sign": {"agree": 3, "disagree": 0}, "on_each_pair's_order": {"agree": 3, "disagree": 0}, "mean_difference": -2.03, "mean_absolute_difference_as_percent_of_the_mean_size": 2.4, "mean_absolute_difference_in_changes_between_members_as_percent_of_their_mean_size": 1.5}}}, {"quantity": "the saddle point's enthalpy over the separate reactants at 298 K, in kJ/mol", "methods_and_checks": ["Single points, in Gaussian bases, on PBE0-D3(BJ) structures, with shared vibrational and spin–orbit terms. CCSD(T) is in a triple-zeta basis, with MP2's correction to quadruple zeta. A member may never have been made. The check that follows covers only the members that are marked as within it. A check on 9 measured activation energies (of β-hydride elimination from alkyls of B, Al and Ga, and of the decay of SiH4, Si2H6 and GeH4) missed its marks, as only 5 gave a saddle in PBE0. With ωB97M-V added for such saddles, 9 of the same cases give one, and ωB97M-V is off by a mean of 10 kJ/mol (6.3%), and most on Si2H6, whose saddle lies under its products. Its changes between like molecules are 83% off, and too few are clear for a verdict. Any complex of the two reactants isn't calculated here. Where a Lewis acid meets a base such as NH3 or H2O, the barrier from their complex can be higher by 100 kJ/mol or more."], "members": [{"member": "HF, which leaves F on the centre and gives H–Me", "ωB97M-V": 144.8, "PBE0-D3(BJ)": 138.7, "r²SCAN-D4": 129.4, "ωB97M(2)": 153.2, "CCSD(T)": 158.2}, {"member": "NH3, which leaves NH2 on the centre and gives H–Me", "ωB97M-V": 205.8, "PBE0-D3(BJ)": 192.3, "r²SCAN-D4": 191.7, "ωB97M(2)": 212.5, "CCSD(T)": 212.7}, {"member": "H2O, which leaves OH on the centre and gives H–Me", "ωB97M-V": 187.5, "PBE0-D3(BJ)": 177.9, "r²SCAN-D4": 172.1, "ωB97M(2)": 195.4, "CCSD(T)": 197.0}], "agreement": {"margin": 4.0, "all methods": {"on_each_member's_sign": {"agree": 3, "disagree": 0}, "on_each_pair's_order": {"agree": 3, "disagree": 0}}, "PBE0-D3(BJ) against ωB97M-V": {"on_each_member's_sign": {"agree": 3, "disagree": 0}, "on_each_pair's_order": {"agree": 3, "disagree": 0}, "mean_difference": -9.73, "mean_absolute_difference_as_percent_of_the_mean_size": 5.4, "mean_absolute_difference_in_changes_between_members_as_percent_of_their_mean_size": 12.1}, "r²SCAN-D4 against ωB97M-V": {"on_each_member's_sign": {"agree": 3, "disagree": 0}, "on_each_pair's_order": {"agree": 3, "disagree": 0}, "mean_difference": -15.0, "mean_absolute_difference_as_percent_of_the_mean_size": 8.3, "mean_absolute_difference_in_changes_between_members_as_percent_of_their_mean_size": 2.1}, "ωB97M(2) against ωB97M-V": {"on_each_member's_sign": {"agree": 3, "disagree": 0}, "on_each_pair's_order": {"agree": 3, "disagree": 0}, "mean_difference": 7.67, "mean_absolute_difference_as_percent_of_the_mean_size": 4.3, "mean_absolute_difference_in_changes_between_members_as_percent_of_their_mean_size": 2.8}, "CCSD(T) against ωB97M-V": {"on_each_member's_sign": {"agree": 3, "disagree": 0}, "on_each_pair's_order": {"agree": 3, "disagree": 0}, "mean_difference": 9.93, "mean_absolute_difference_as_percent_of_the_mean_size": 5.5, "mean_absolute_difference_in_changes_between_members_as_percent_of_their_mean_size": 10.7}}}]}